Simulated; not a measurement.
{"formula": "La3Pd6Zn2", "space_group": "Im-3m", "property": "orbital make-up of the electronic states", "method": {"name": "r²SCAN, with Löwdin's projections of the states", "program": "our DFT code", "known_error": "In our tests on 61 crystals, our DFT code and VASP agreed within 0.05 eV on a centre and 1 point on a share nine times in ten, but another choice of orbitals often changes a share by 10 to 60% of itself, and typically moves a centre by 0.1 eV, or by 0.3 for an early metal's d and 0.7 for a metal's p."}, "notes": ["Our DFT code projects the states on free atoms' orbitals, made orthogonal by Löwdin's method, and our own script averages over energy, so counts and shares are approximate.", "A shell's centre is the mean energy of the middle 80% of its filled states, over all its element's atoms, and its marks are the means around their 10% and 90% points. Its count includes its share of the bonds, so a formally empty shell has one too.", "In our tests against measurement (in arXiv:1505.05245 and arXiv:2007.11150), r²SCAN put the d states of Zn and Cd 1.6 to 3.2 eV too high.", "Energies are from the Fermi level, and states are counted down to −12 eV, or −17 for La 5d and Zn 3d. A shell may have gaps between its marks, so its centre is a mean and needn't be a level. Weight in a distant band can pull a mark far out, and the centre too.", "Densities of states are of both spins, and are converged to about 5%, except beside narrow peaks and in dips. Those at the Fermi level are averaged over about 0.1 eV, so beside a steep edge they take in its tail.", "The rest of the states lies in shells that aren't named, such as most elements' outer s, or in no orbital, as between the atoms. Most metals' empty p shells aren't projected on, so their neighbours' counts and shares take in part of that weight.", "The d shell of La is wide enough to take in part of the neighbours' states, so its weight in the filled states and at the Fermi level can be too high.", "The f shell of La is empty in the free atom, so its count is mixed in from other states, and its weight in the filled states and at the Fermi level depends much on the projection."], "caution": "The crystal's structure or ground state is in some doubt; see the notes after the results.", "structure": {"cell": {"a": 9.66}, "sites": [["La", "12e", 0.3006, 0, 0], ["Pd", "24h", 0, 0.3309, 0.3309], ["Zn", "8c", 0.25, 0.25, 0.25]], "relaxed_in": "r²SCAN", "starting_structure": "a calculated one from the Alexandria database"}, "values": {"filled_shells": {"La 5d": {"electrons_per_atom": 2.2, "centre_eV": -2.43, "lower_mark_eV": -5.0, "upper_mark_eV": -0.3}, "La 4f": {"electrons_per_atom": 0.2, "centre_eV": -2.54, "lower_mark_eV": -4.4, "upper_mark_eV": -0.4}, "Pd 4d": {"electrons_per_atom": 9.3, "centre_eV": -3.16, "lower_mark_eV": -4.5, "upper_mark_eV": -1.8}, "Zn 3d": {"electrons_per_atom": 10.0, "centre_eV": -7.34, "lower_mark_eV": -7.4, "upper_mark_eV": -7.1}}, "states_at_the_fermi_level_per_eV_per_atom": 0.46, "mean_states_per_eV_per_atom_in_ranges_from_the_fermi_level": {"−1.5 to 0 eV": 0.46, "−0.3 to 0 eV": 0.49, "0 to 0.3 eV": 0.48, "0 to 1.5 eV": 0.69}, "shares_at_the_fermi_level_percent": {"La 5d": 48, "Pd 4d": 15, "La 4f": 4, "the rest": 33}, "states_at_the_fermi_level_per_eV_per_atom_of_its_element": {"La 5d": 0.81, "La 4f": 0.066, "Pd 4d": 0.12, "Zn 3d": 0.006}}, "ground_state": {"method": "r²SCAN", "program": "our DFT code", "energy_above_hull_meV_per_atom": 36, "magnetic_order": "ferromagnetic", "kind_of_order_is_decided_in_this_method": false}, "notes_on_the_results": {"notes": ["Within 1.5 eV of the Fermi level the density of states, per eV and atom and averaged over about 0.1 eV, is highest (1.22) at +0.95 eV. It stays above half of that from +0.48 to +1.18 eV. Within 1.5 eV of the Fermi level it is lowest (0.23) at −0.40 eV.", "The remaining notes are on the crystal's structure and ground state.", "DFT often gives a metal weak moments that the real one lacks, so this one's may not be real."]}, "run_times": {"this_property": ["Our DFT code, r²SCAN single point with density of states (22 atoms, 5×5×5 k-mesh, 10×10×10 k-mesh for the density of states, spin-polarised): 1.8 min on 16 vCPUs (Intel Xeon)."]}}